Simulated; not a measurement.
{"material": "amorphous Si₄₈Al₃₂Y₂₀ oxide", "family": "silicate glasses and oxynitrides", "design": {"base": "Si", "second": "Al", "second_percent": 32, "third": "Y", "third_percent": 20, "fourth": null, "fourth_percent": 0, "nitrogen": 0}, "nominal_atomic_percent": {"Al": 11.68, "O": 63.5, "Si": 17.52, "Y": 7.3}, "method": "The learned potential PET-MAD-S 1.6 cooled 6 melts of about 100 atoms (starting temperature 3700 to 4200 K) at 82 to 92 K/ps, with its pressure corrected to DFT's, to 45% of their starting temperature, and then to 300 K in a few ps. r²SCAN+rVV10 then relaxed each glass's atoms and volume at 0 K. Springs kept the hot anions from pairing. So fast a quench leaves more disorder than a real glass has, and the composition may really crystallise or unmix. VASP then calculated the cells in r²SCAN+rVV10 at one k-point, without spin. A cell counts as relaxed if no force is over 0.15 eV/Å. A learned potential proposes how the ions follow a strain or a field, and directions in which it slides are pinned. That can leave one cell's modulus a fifth too high. The moduli are Voigt's averages, an upper bound. Neighbours are counted within 1.32 times the cation's usual distance to its three nearest anions, and their means are over the cations. The mean bond length averages each kind of bond's median. The formation energy is from the elements' crystals and molecules, whose runs had their own cutoff and k-meshes, with no correction. The electrons' responses are plain r²SCAN's. The spectrum is of independent electrons on a finer mesh, with the empty bands raised by HSE06's shift. Tauc's line is fitted where α is 30,000 to 200,000 per cm, and no gap is given where it ends well below the cells' lowest transitions. The index is at 633 nm, from ε∞ in a finite field, with that spectrum's dispersion.", "check_against_measurements": {"summary": "Against measurements on dense films and bulk glasses of oxides and oxynitrides, this method's mean error, and its root-mean-square error in a change, were: density 1% low and 5% (45 cases); Young's modulus 18% low and 21% (29 cases); index 1% high and 3% (34 cases); dielectric constant κ 3% low and 37% (76 cases); Tauc gap 13% low and 23% (31 cases, and 1 with no value). Over amorphous materials of all sorts, they were 1% high and 2% for 50 bond lengths, and 1% high and 13% for 53 coordination numbers. No formation energy or thermal conductivity was compared.", "properties": {"density": {"bar": "met", "least_change_taken_as_resolved": "12%"}, "Young's modulus": {"bar": "missed, with an error in a change of 21% (23% among films), against a bar of 11% and 64% for predicting no change", "least_change_taken_as_resolved": "26%"}, "refractive index": {"bar": "missed, with an error in a change of 4.1% among films, against a bar of 3.5% and 19% for predicting no change", "least_change_taken_as_resolved": "7%"}, "dielectric constant κ": {"bar": "missed, with an error in a change of 37% (45% among films), against a bar of 15% and 90% for predicting no change", "least_change_taken_as_resolved": "45%"}, "Tauc gap": {"bar": "missed, with an error in a change of 23%, against a bar of 9% and 39% for predicting no change", "least_change_taken_as_resolved": "26%"}, "mean bond length": {"bar": "missed, with an error in a change of 2.7% among films, against a bar of 2% and 22% for predicting no change", "least_change_taken_as_resolved": "4%"}, "mean coordination number": {"bar": "missed, with an error in a change of 13% (15% among films), against a bar of 10% and 69% for predicting no change", "least_change_taken_as_resolved": "17%"}}}, "density_g_per_cm3": {"mean": 3.139, "standard_error": 0.042, "cells": 6}, "youngs_modulus_gpa": {"mean": 87.115, "standard_error": 2.451, "cells": 6}, "refractive_index": {"mean": 1.636, "standard_error": 0.013, "cells": 4}, "static_dielectric_constant": {"mean": 7.638, "standard_error": 0.392, "cells": 4}, "tauc_gap_ev": {"mean": 6.402, "standard_error": 0.05, "cells": 4}, "mean_coordination": {"mean": 4.612, "standard_error": 0.047, "cells": 6}, "mean_bond_length_angstrom": {"mean": 1.878, "standard_error": 0.009, "cells": 6}, "formation_energy_ev_per_atom": {"mean": -3.218, "standard_error": 0.008, "cells": 6}, "reuss_lower_bound_on_youngs_modulus_gpa": 80.291, "neighbours": {"Al": {"O": {"number": 4.286, "median_distance_angstrom": 1.781}}, "O": {"Al": {"number": 0.787, "median_distance_angstrom": 1.781}, "Si": {"number": 1.11, "median_distance_angstrom": 1.626}, "Y": {"number": 0.753, "median_distance_angstrom": 2.349}}, "Si": {"O": {"number": 4.029, "median_distance_angstrom": 1.626}}, "Y": {"O": {"number": 6.523, "median_distance_angstrom": 2.349}}}, "spectrum": {"note": "Near and below the gap it includes the defect states that so fast a quench leaves.", "photon_energy_ev": [5.4, 5.9, 6.4, 6.9, 7.4, 7.9, 8.4, 8.9, 9.4], "epsilon_2": [0.002, 0.005, 0.026, 0.114, 0.309, 0.663, 1.143, 1.557, 1.883]}, "notes_on_the_results": {"remarks": ["HSE06's highest filled and lowest empty levels at Γ, which may be a defect's, lie 5.85, 5.23, 5.96, 6.23 eV apart in the cells. It puts the six levels on each side of the gap 1.20 eV further apart, on average, than r²SCAN does.", "Tauc's line is fitted to the cells' mean r²SCAN spectrum of independent electrons, raised by that much, where α is 30,000 to 200,000 cm⁻¹. α first reaches 10,000 cm⁻¹ at 6.70 eV and 100,000 cm⁻¹ at 7.75 eV.", "The cells' own indices are 1.642, 1.606, 1.667, 1.627, and those cells' mean density is 3.142 g/cm³."]}, "run_times": ["melt and quench on the learned potential PET-MAD-S 1.6 (with VASP's single points, to correct its pressure), 6 runs (96 to 104 atoms): 6,564 to 12,192 s each on 4 vCPUs (AMD EPYC).", "r²SCAN+rVV10 relaxation in VASP, 6 runs (96 to 104 atoms): 271 to 1,987 s each on 16 vCPUs (AMD EPYC, Intel Xeon).", "r²SCAN response to a field in VASP, 4 runs (96 to 101 atoms): 727 to 1,194 s each on 16 vCPUs (AMD EPYC, Intel Xeon).", "r²SCAN+rVV10 force constants in VASP, 4 runs (96 to 101 atoms): 433 to 777 s each on 16 vCPUs (AMD EPYC, Intel Xeon).", "r²SCAN+rVV10 elastic constants in VASP, 6 runs (96 to 104 atoms): 710 to 989 s each on 16 vCPUs (AMD EPYC, Intel Xeon).", "HSE06 levels in VASP, 4 runs (96 to 101 atoms): 114 to 205 s each on 16 vCPUs (AMD EPYC, Intel Xeon).", "r²SCAN optical spectrum in VASP, 4 runs (96 to 101 atoms): 350 to 706 s each on 16 vCPUs (AMD EPYC, Intel Xeon)."]}